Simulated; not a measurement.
{"formula": "Ra2PtH6", "space_group": "Cmce", "property": "spin–orbit splittings at the band edges", "method": {"name": "r²SCAN with spin–orbit coupling", "program": "dft", "known_error": "In our tests on 11 semiconductors with no atom heavier than tellurium, r²SCAN's split-off energies were typically 5% under the measured ones (in Carrier and Wei, arXiv:cond-mat/0403409), while its gaps are usually too narrow, and its spin splittings have had only one test against measurement (Sakano et al., arXiv:1205.3005)."}, "notes": ["The bands, and so the gap, were made self-consistent with spin–orbit coupling, with no atom moved.", "The crystal has an inversion, which with time reversal keeps every level twofold, so no band's spins are split.", "Coordinates of k are in the reciprocal axes of the conventional cell.", "The remaining notes are on the crystal's structure and ground state.", "Nearly all the compounds of Ra from which the hull is built are copies of like elements' compounds, so a missing competing phase is likelier than usual.", "The gap in r²SCAN is typically 20 to 30% too narrow, by our tests.", "With spin–orbit coupling a gap in r²SCAN is usually too narrow, so it needn't be nearer the real one than the gap without."], "values": {"r²SCAN_gap_without_the_coupling_eV": 2.41, "r²SCAN_gap_with_the_coupling_eV": 2.28, "valence_top_at": "near k = (0, 0.54, 0)", "conduction_bottom_at": "near k = (1, 0, 0.43)", "valence_spin_splitting_meV": 0, "valence_spin_splitting_coefficient_α_eV_Å": 0, "conduction_spin_splitting_meV": 0, "conduction_spin_splitting_coefficient_α_eV_Å": 0}, "structure": {"cell": {"a": 14.893, "b": 6.187, "c": 6.189}, "sites": [["Ra", "8d", 0.3599, 0, 0], ["Pt", "4a", 0, 0, 0], ["H", "8d", 0.111, 0, 0], ["H", "8e", 0.25, 0.25, 0.25], ["H", "8f", 0, 0.1894, 0.8104]], "relaxed_in": "r²SCAN", "starting_structure": "a guess, made by putting other elements into another crystal's structure, with its cell estimated from like compounds, by learned potentials and a fit to DFT's volumes"}, "ground_state": {"method": "r²SCAN", "program": "dft", "energy_above_hull_meV_per_atom": 0, "magnetic_order": "none"}, "notes_on_the_results": {"notes": ["Without the coupling, neither edge is a threefold level that lies clear of the other bands, so no split-off energy is given."]}, "run_times": {"this_property": ["r²SCAN+SOC single point with band energies (18 atoms, 36 k-points, with a search for the band edges over many further k-points): 8.5 min on 16 vCPUs (Intel Xeon)."]}}